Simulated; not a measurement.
{"formula": "La2Zn3Ge", "space_group": "Pmm2", "property": "plasma frequency and Fermi velocity", "method": {"name": "r²SCAN", "program": "The DFT code and BoltzTraP2 26.3.1", "known_error": "In our tests on 28 metals, its plasma frequencies missed the measured ones by 13% in the median and were mostly too high, most of all in the magnets Fe and FeSn, at 1.7 and 2.6 times the measured."}, "notes": ["BoltzTraP2 interpolated the bands from 640 irreducible k-points. The sums over the Fermi surface are at 300 K, without spin–orbit coupling. The plasma frequency is Drude's, unscreened. All electrons are taken to have one mean free path λ, which isn't calculated. Correlations that make electrons heavier are left out.", "These are the figures of the magnetic order that is given, and can change much with that order."], "caution": "The crystal's structure or ground state is in some doubt; see the notes after the results.", "structure": {"cell": {"a": 4.28, "b": 4.307, "c": 7.63}, "sites": [["La", "1a", 0, 0, 0], ["La", "1b", 0, 0.5, 0.4764], ["Zn", "1c", 0.5, 0, 0.3257], ["Zn", "1c", 0.5, 0, 0.6558], ["Zn", "1d", 0.5, 0.5, 0.8163], ["Ge", "1d", 0.5, 0.5, 0.1491]], "relaxed_in": "r²SCAN", "starting_structure": "a calculated one from the Alexandria database"}, "values": {"plasma_frequency_eV": 2.96, "rms_fermi_velocity_1e5_m_per_s": 3.52, "resistivity_times_mean_free_path_1e-16_ohm_m2": 21.8, "lowest_plasma_frequency_eV": 2.65, "highest_plasma_frequency_eV": 3.16, "resistivity_times_mean_free_path_along_best_axis_1e-16_ohm_m2": 18.8, "resistivity_times_mean_free_path_along_worst_axis_1e-16_ohm_m2": 28.3, "spin_polarisation_of_current_percent": 5}, "ground_state": {"method": "r²SCAN", "program": "dft", "energy_above_hull_meV_per_atom": 32, "magnetic_order": "ferromagnetic", "kind_of_order_is_decided_in_this_method": false}, "notes_on_the_results": {"notes": ["The plasma frequency is 3.16 eV along b, 3.05 along a and 2.65 along c, with a root mean square of 2.96.", "The resistivity times λ is 18.8 × 10⁻¹⁶ Ω m² along a, 20.3 along b and 28.3 along c, with a harmonic mean of 21.8.", "The mean plasma frequency is 2.14 eV for the majority spin and 2.04 eV for the minority spin, which add in squares. In these sums the two spins have 0.30 and 0.33 states per eV and atom, with root-mean-square velocities of 3.68 and 3.36 × 10⁵ m/s. With one relaxation time, the current's spin polarisation is 5%, in favour of the majority spin.", "The remaining notes are on the crystal's structure and ground state.", "Another structure of this formula, one from Alexandria in space group Fmmm, lies 7 meV per atom below the crystal.", "The magnetic order is undecided, since a rougher run with opposed spins, which are slight within the atomic spheres, ended near or below parallel spins and wasn't followed up. DFT often gives a metal weak moments that the real one lacks, so this one's may not be real."]}, "run_times": {"this_property": ["r²SCAN single point with band energies, 5 runs (6 atoms, 630 k-points, spin-polarised): from 22 s (bands at 105 k-points) to 52 s (bands at 320 k-points) on 16 vCPUs, summing to 2.6 min.", "BoltzTraP2, band interpolation and Boltzmann transport, 3 runs (6 atoms, 9 bands): from 6 s (252 irreducible k-points) to 7 s (640 irreducible k-points) on 4 vCPUs (AMD EPYC), summing to 20 s.", "Together these used 43 vCPU-minutes."]}}